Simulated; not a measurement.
{"formula": "La3MnPd12", "space_group": "P4/mmm", "property": "orbital make-up of the electronic states", "method": {"name": "r²SCAN, with Löwdin's projections of the states", "program": "our DFT code", "known_error": "In our tests on 61 crystals, our DFT code and VASP agreed within 0.05 eV on a centre and 1 point on a share nine times in ten, but another choice of orbitals often changes a share by 10 to 60% of itself, and typically moves a centre by 0.1 eV, or by 0.3 for an early metal's d and 0.7 for a metal's p."}, "notes": ["Our DFT code projects the states on free atoms' orbitals, made orthogonal by Löwdin's method, and our own script averages over energy, so counts and shares are approximate.", "A shell's centre is the mean energy of the middle 80% of its filled states, over all its element's atoms, and its marks are the means around their 10% and 90% points. Its count includes its share of the bonds, so a formally empty shell has one too.", "Energies are from the Fermi level, and states are counted down to −12 eV, or −17 for La 5d. A shell may have gaps between its marks, so its centre is a mean and needn't be a level. Weight in a distant band can pull a mark far out, and the centre too.", "Densities of states are of both spins, and are converged to about 5%, except beside narrow peaks and in dips. Those at the Fermi level are averaged over about 0.1 eV, so beside a steep edge they take in its tail.", "The rest of the states lies in shells that aren't named, such as most elements' outer s, or in no orbital, as between the atoms. Most metals' empty p shells aren't projected on, so their neighbours' counts and shares take in part of that weight.", "The d shell of La is wide enough to take in part of the neighbours' states, so its weight in the filled states and at the Fermi level can be too high.", "The f shell of La is empty in the free atom, so its count is mixed in from other states, and its weight in the filled states and at the Fermi level depends much on the projection.", "The remaining notes are on the crystal's structure and ground state.", "r²SCAN can give a metal moments that are too large, or that the real one lacks, and can choose the wrong order."], "caution": "The crystal's structure or ground state is in some doubt; see the notes after the results.", "values": {"filled_shells": {"La 5d": {"electrons_per_atom": 2.2, "centre_eV": -2.96, "lower_mark_eV": -4.4, "upper_mark_eV": -0.7}, "La 4f": {"electrons_per_atom": 0.3, "centre_eV": -2.39, "lower_mark_eV": -3.8, "upper_mark_eV": -1.0}, "Mn 3d": {"electrons_per_atom": 5.4, "centre_eV": -2.98, "lower_mark_eV": -4.4, "upper_mark_eV": -1.2}, "Pd 4d": {"electrons_per_atom": 9.3, "centre_eV": -2.58, "lower_mark_eV": -4.1, "upper_mark_eV": -1.0}}, "states_at_the_fermi_level_per_eV_per_atom": 0.43, "mean_states_per_eV_per_atom_in_ranges_from_the_fermi_level": {"−1.5 to 0 eV": 1.07, "−0.3 to 0 eV": 0.67, "0 to 0.3 eV": 0.29, "0 to 1.5 eV": 0.19}, "shares_at_the_fermi_level_percent": {"Pd 4d": 54, "La 5d": 16, "Mn 3d": 3, "La 4f": 1, "the rest": 26}, "states_at_the_fermi_level_per_eV_per_atom_of_its_element": {"La 5d": 0.35, "La 4f": 0.026, "Mn 3d": 0.19, "Pd 4d": 0.31}}, "structure": {"cell": {"a": 4.172, "c": 16.229}, "sites": [["La", "1a", 0, 0, 0], ["La", "2g", 0, 0, 0.2621], ["Mn", "1b", 0, 0, 0.5], ["Pd", "1c", 0.5, 0.5, 0], ["Pd", "1d", 0.5, 0.5, 0.5], ["Pd", "2h", 0.5, 0.5, 0.259], ["Pd", "4i", 0, 0.5, 0.1296], ["Pd", "4i", 0, 0.5, 0.3902]], "relaxed_in": "r²SCAN", "starting_structure": "a calculated one from the Alexandria database"}, "ground_state": {"method": "r²SCAN", "program": "our DFT code", "energy_above_hull_meV_per_atom": 24, "magnetic_order": "antiferromagnetic"}, "notes_on_the_results": {"notes": ["Within 1.5 eV of the Fermi level the density of states, per eV and atom and averaged over about 0.1 eV, is highest (1.80) at the lower end of that range. Within 1.5 eV of the Fermi level it is lowest (0.12) at +1.05 eV.", "The remaining notes are on the crystal's structure and ground state.", "A non-collinear magnetic order, of which none was calculated, is likely to be lower."]}, "run_times": {"this_property": ["Our DFT code, r²SCAN single point with density of states (32 atoms, 135 k-points, 512-point k-mesh for the density of states, spin-polarised): 3.8 min on 16 vCPUs (AMD EPYC)."]}}